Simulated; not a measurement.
{"formula": "CsTlFe2Cl8", "space_group": "C2/m", "property": "effective masses", "method": {"name": "r²SCAN+U+rVV10 without spin–orbit coupling or phonons, as the bare bands' conductivity masses, averaged over each edge's carriers at 300 K", "program": "The DFT code and BoltzTraP2 26.3.1"}, "notes": ["A carrier's mass is the harmonic mean over directions.", "The distance to the next band is the least at one k-point, among the states within 0.1 eV of the edge.", "The masses are averaged over magnetic domains.", "Spin–orbit coupling on its heavy atoms can change the masses markedly.", "The moments are held in their order, which a real crystal may have lost at 300 K. Another order, even of nearly the same energy, can halve or double a heavy mass.", "Values are capped at 50 mₑ. A heavier mass is only rough, and the interpolation's noise can make it far too light.", "These masses can depend strongly on the U, and with the same U two codes differed by a quarter in one of our tests. Real carriers in such a crystal may hop as small polarons, which are left out.", "The remaining notes are on the crystal's structure and ground state.", "In our tests on five chlorides and bromides, the gap in r²SCAN with a U was up to 1.5 eV too narrow.", "r²SCAN+U+rVV10 can choose the wrong magnetic order, or give one to a crystal that really has none."], "caution": "Some of these results are doubtful; see the notes after them.", "structure": {"cell": {"a": 9.933, "b": 7.133, "c": 10.779, "beta": 93.33}, "sites": [["Cs", "2a", 0, 0, 0], ["Tl", "2c", 0, 0, 0.5], ["Fe", "4i", 0.4481, 0, 0.7368], ["Cl", "4i", 0.3258, 0, 0.5595], ["Cl", "4i", 0.3415, 0, 0.9114], ["Cl", "8j", 0.0813, 0.2514, 0.7395]], "relaxed_in": "r²SCAN+U+rVV10 (U = 2.5 eV on Fe)", "starting_structure": "a calculated one from the Alexandria database"}, "values": {"electron_mass_mₑ": "over 50", "electron_masses_by_direction_mₑ": {"at 13° from the normal to the bc plane": 36, "at 13° from c": "over 50", "along b": "over 50"}, "electron_density_of_states_mass_mₑ": 17, "effective_density_of_conduction_states_at_300_K_per_cm3": 1.8e+21, "distance_to_the_next_conduction_band_of_its_spin_eV": 0.0, "hole_mass_mₑ": 6.4, "hole_masses_by_direction_mₑ": {"at 17° from [101]": 3.4, "along b": 8.7, "at 12° from [10−1]": 16}, "hole_density_of_states_mass_mₑ": 6.0, "effective_density_of_valence_states_at_300_K_per_cm3": 3.7e+20, "distance_to_the_next_valence_band_of_its_spin_eV": 0.0}, "ground_state": {"method": "r²SCAN+U+rVV10", "program": "dft", "energy_above_hull_meV_per_atom": 35, "magnetic_order": "antiferromagnetic"}, "notes_on_the_results": {"notes": ["Electrons: 36.1 mₑ at 13° from the normal to the bc plane, 63 at 13° from c and 68 along b, with a harmonic mean of 51. Their density-of-states mass, with all bands and valleys, is 17.4 mₑ. At the edge's own wavevector, the next band of its spin lies 0.04 eV higher. Among the states within 0.1 eV of the edge, that vertical distance falls to zero.", "The magnetic cell is twice as large as the crystal's primitive cell. That folds the bands, so the next band can be the same one, brought from another wavevector.", "The remaining notes are on the crystal's structure and ground state.", "The crystal's relaxation moved far from the starting structure."], "on_the_method": {"known_error": "We have no test on magnets or on bands as narrow as its electrons' and holes', whose masses depend strongly on the functional and the U, and whose real carriers often hop as small polarons."}}, "run_times": {"this_property": ["r²SCAN+U+rVV10 single point with band energies, 5 runs (24 atoms, 64 k-points, spin-polarised): from 91 s (bands at 320 k-points) to 3.4 min (bands at 264 k-points) on 16 vCPUs, summing to 11 min.", "BoltzTraP2, band interpolation and Boltzmann transport (24 atoms, 32 bands, 550 irreducible k-points): 9 s on 4 vCPUs (AMD EPYC).", "Together these used 2.9 vCPU-hours."]}}